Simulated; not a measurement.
{"film": "amorphous In–Ga–Zn oxide (In:Ga:Zn = 1:1:2)", "defect": "one N in place of an O", "series": "N atoms in place of O in amorphous In–Ga–Zn oxide (In:Ga:Zn = 1:1:2), from site to site", "method": "Plane-wave PAW DFT in our DFT code, at the one k-point (¼, ¼, ¼) and at the film's own fixed lattice. r²SCAN found the structures, with the middle of a smooth cutoff at 330 eV in the searches and then at 540 eV. HSE06, DD-PBE0 and HISS are single points at those structures, at 510 eV. DD-PBE0 has 1/ε∞ = 0.28 of exact exchange, by the film's calculated ε∞, and HISS is a double range-separated hybrid. An even number of electrons was relaxed without spin, and then tested for a lower magnetic state in r²SCAN, but not in the hybrids. \"HSE06, relaxed\" is no single point, but has each structure converged again in HSE06. At each charge DFT relaxed starting structures about the site. Where a first round of those gave a form of the wanted sort, with an even number of electrons, a learned potential proposed more. The lowest form of that sort was taken, which needn't be the lowest in the cell. Where hops were searched, it then settled, step by step, into any lower minimum that it reaches with its charge kept, either over less than 0.2 eV or, if that minimum is no hop away, by a way no higher than its lowest hop. The film wasn't annealed about it. At −1 it's the ion N³⁻ at the chosen O's site, or within 2.5 Å of it. At 0 that N has one hole, and at +1 it's bonded to a neighbouring O, wherever the two then lie. A lone N with two holes, or one that is bonded to several O, wasn't searched. A single hole counts as trapped if two atoms have at least 0.45 of its spin in r²SCAN, by Hirshfeld's moments. r²SCAN tends to spread a hole, and to distort the film too little about it. It may find none where a hybrid would, and the hybrids' single points may bind one too weakly. That, or a missed form, would make the correlation energy U too low. A formation energy has the Fermi level at the same method's conduction edge, counts N from ½N₂ and O from ½O₂ at rest, and has Kumagai and Oba's correction for a charge's images. A level (q/q′) is the Fermi level at which those charges' lowest forms tie. Unless they say otherwise, levels are counted from the same method's conduction edge in the perfect cell, with its atoms at rest, so a positive one is in the band. The valence edge is that cell's highest filled level, and a level under it means that the holes would rather be in the band. Two charges' forms may lie at different places, and what is calculated from both then includes the energy of that move. The edges are from a 2×2×2 mesh through Γ. Electrons that spread over more than a quarter of the atoms are the band's, and give no value. Atoms' charges and spins, lengths and harmonic wavenumbers are r²SCAN's, the last with all but the defect's own atoms held. A free energy adds the ideal gases, those atoms' modes and an O₂'s spin states, less the chosen O's three modes for each O of the film that those atoms include or replace, and no other change in the film's vibrations or edges. To see whether the glass itself had relaxed, each of r²SCAN's forms was undone and relaxed, which can miss a gain. A form one hop away wasn't, and may include one. It's the end of a hop that was recorded, and others may end lower. In, Ga and Zn count as bonded to O, F or N within 2.65, 2.35 and 2.5 Å, and to Cl within 0.35 more. Two anions are bonded within 2.1 Å, or 2.3 with Cl. A metal's count of O leaves out an added O₂. Its bond to O is broken or made if it passes that length by 0.15 Å on both sides. Coordinates are in Å from the middle of the defect's anions, or from the O that has most of a lone hole, as are a form's distances to the chosen site and to other forms. The film's change leaves out any atom that is added or taken out, with its bonds.", "film's_making": "The film is modelled by 8 cubic, periodic and stoichiometric cells of 162 atoms, with no surface and no hydrogen of their own. A learned potential cooled each from a melt, at 30 K/ps from 1,900 to 700 K, at no pressure. Most compositions were cooled more slowly, but those like this one then tend to crystallise. r²SCAN relaxed the cells to zero pressure, though a cube keeps a shear stress of about 1 GPa, and aged them: it put a vacancy (neutral, and +2) or a proton at each O, or a hydride beside each metal atom, relaxed, undid that and relaxed again, and kept any form that was over 0.04 eV lower with no O–O or metal–metal bond. A wider search can still find lower ones. A sputtered or ALD film isn't made so, and its structure may differ.", "known_errors": "At 30 sites of ten such defects in three compositions, r²SCAN's search was repeated with up to twice the starts and other random shakes. Of their 55 forms, 51 kept their energy within 0.05 eV. The other four differed by 0.3 to 0.5 eV (20 to 35% of r²SCAN's mean gap), two each way, so a search can miss a lower form. In cells four times as large, relaxed again in r²SCAN at the lower cutoff and with no new search, 55 formation energies moved by 0.13 eV, and 39 levels by 0.12 (root mean squares; both about 9% of that gap). Those of charged added O, of two holes and of two trapped electrons moved by up to 0.5. At the same structures, 16 r²SCAN levels differed in VASP by 0.04 eV, and 47 formation energies by 0.08 (root mean squares; 3 and 6% of that gap). From each method's conduction edge, 27 two-electron levels of added O, and of N, F or Cl in an O's place, lay on average 0.60 eV higher in r²SCAN than in the RPA with G₀W₀'s edge, and 0.42 higher in HSE06 (20 and 14% of G₀W₀'s gap). DD-PBE0's and HISS's differed from the RPA's by 2 and 4% of it (root mean squares).", "lab_check": "No energy or level of this defect in an amorphous film was compared with a measurement, so those and their trends with composition are unchecked. In crystals, the enthalpies of making Zn₃N₂, GaN and InN from their metals' oxides and N₂, with O₂ given off, were compared with measured ones, at 298 K and with r²SCAN's harmonic modes. HSE06's were 8% too low (0.39 eV for each N; a root mean square), which misses our bar of 0.2 eV, DD-PBE0's 8%, r²SCAN's 6% and HISS's 3%. HSE06's changes between metals were off by 22% of the measured changes, within our bar of 50%. In crystalline ZnO, the (0/−1) level's depth under the conduction edge was compared with a measured optical threshold. HSE06's was 45% too shallow (0.95 eV), which misses our bar of 0.3 eV, r²SCAN's 72%, DD-PBE0's 30% and HISS's 27%, though a threshold can overstate a level's depth. There HSE06 puts most of the neutral form's hole on N, as is observed. The level's change between oxides is unchecked. HSE06's gap of amorphous InGaZnO₄ is 21% under measured ones, and DD-PBE0's and HISS's are 8 to 9% over.", "cell": {"atoms": "In18 Ga18 Zn36 O90", "side_Å": 12.91, "film's_density_g/cm³": 5.67}, "site": "cell 7, site 139 (GaZn3), an O that was chosen at random, apart from its cell's others", "that_O_in_the_perfect_film": {"its_metals_(and_how_many_O_each_has)": "Ga at 1.83 Å (4 O), Zn at 1.95 Å (4 O), Zn at 1.97 Å (4 O), Zn at 2.05 Å (4 O)", "Bader_charge_e": -1.31, "electron's_potential_energy_over_the_mean_at_O_eV": -0.23, "atoms_within_3.5_Å_of_it_xyz": "O 0.00 0.00 0.00; Ga -0.45 -1.42 1.06; Zn 1.76 0.02 -0.85; Zn -1.51 0.51 -1.16; Zn -0.16 1.52 1.36; O -1.25 2.33 -0.20; O 0.94 -1.64 2.21; O -2.19 -1.14 1.63; O -0.33 -2.96 0.03; O 1.60 1.76 -1.90; O -2.71 -1.05 -1.19; O 1.21 2.75 0.89; O 1.84 -1.66 -1.93; O 3.19 0.07 0.43; O -0.63 0.71 3.09; Zn 0.49 3.24 -0.83; Zn 0.34 -2.96 -1.80"}, "cell's_gap_eV": {"r²SCAN": 1.4, "HSE06": 2.58, "DD-PBE0": 3.57, "HISS": 3.47, "HSE06, relaxed": 2.64}, "calculated_static_permittivity_in_the_correction": 11.5, "charges": [{"charge": "+1", "starting_structures": "33, of which 1 shared their charge with a band, or had no bond to hold it", "it_is": "N bonded to an O", "bonds": ["O–N at 1.537 Å"], "its_anions": [{"atom": "O", "its_metals_(and_how_many_O_each_has)": "Zn at 1.99 Å (4 O), In at 2.36 Å (6 O)", "Bader_charge_e": -0.89}, {"atom": "N", "its_metals_(and_how_many_O_each_has)": "Zn at 1.94 Å (3 O), Ga at 1.95 Å (3 O), Zn at 1.98 Å (3 O)", "Bader_charge_e": -0.9}], "from_the_chosen_site_Å": 1.78, "film's_change": {"furthest_move": "Zn by 1.02 Å", "move_over_0.5_Å": "1 Zn and 1 O", "bonds_broken": "1 In–O and 1 Zn–O", "bonds_made": "1 Zn–O"}, "atoms_within_3.5_Å_xyz": "O 0.42 -0.48 -0.43; N -0.42 0.48 0.43; Zn 0.89 1.77 1.03; Ga -1.11 -0.44 2.00; Zn -0.57 -2.20 -0.53; Zn -2.17 1.17 -0.20; O -1.19 -2.15 1.30; In 1.36 -0.38 -2.59; O 0.79 2.97 -0.61; Zn -0.48 2.42 -2.09; O 2.46 1.15 1.86; O -0.19 0.84 -3.29; O 0.09 -0.66 3.37", "its_own_atoms'_wavenumbers_cm⁻¹": [722, 630, 560, 424, 319, 241], "highest_filled_Kohn–Sham_level,_where_it's_over_the_valence_edge_and_lies_at_the_defect,_from_the_conduction_edge_eV": {"HSE06": -2.41, "DD-PBE0": -3.39, "HISS": -3.29, "HSE06, relaxed": -2.26}, "formation_energy_eV": {"r²SCAN": 6.28, "HSE06": 6.54, "DD-PBE0": 7.04, "HISS": 7.29, "HSE06, relaxed": 6.55}, "of_which_the_images'_correction_in_r²SCAN_eV": 0.12, "to_add_for_a_free_energy_eV": {"against": "1 bar of N₂ and 0.2 bar of O₂", "100 °C": -0.1}}, {"charge": "0", "starting_structures": "7, of which 1 shared their charge with a band, or had no bond to hold it", "its_anions": [{"atom": "N", "its_metals_(and_how_many_O_each_has)": "Ga at 1.87 Å (3 O), Zn at 1.92 Å (3 O), Zn at 1.94 Å (3 O), Zn at 2.04 Å (3 O)", "Bader_charge_e": -1.28, "spin": 0.54}], "atoms_with_at_least_0.1_of_the_hole's_spin": [{"atom": "N", "its_metals_(and_how_many_O_each_has)": "Ga at 1.87 Å (3 O), Zn at 1.92 Å (3 O), Zn at 1.94 Å (3 O), Zn at 2.04 Å (3 O)", "Bader_charge_e": -1.28, "spin": 0.54, "is_the_defect's_own_atom": true}, {"atom": "O", "its_metals_(and_how_many_O_each_has)": "Ga at 1.84 Å (4 O), Zn at 2.08 Å (4 O), Zn at 2.08 Å (3 O), Zn at 2.15 Å (3 O)", "Bader_charge_e": -1.24, "spin": 0.15, "from_the_first_Å": 2.55, "is_the_defect's_own_atom": false}], "from_the_chosen_site_Å": 0.06, "film's_change": {"furthest_move": "Zn by 0.16 Å"}, "atoms_within_3.5_Å_xyz": "N 0.00 0.00 0.00; Ga -0.50 -1.39 1.15; Zn -1.45 0.39 -1.20; Zn 1.76 0.07 -0.80; Zn -0.06 1.47 1.42; O -1.20 2.25 -0.14; O 0.91 -1.65 2.29; O -0.33 -2.95 0.10; O -2.25 -1.18 1.71; O 1.63 1.81 -1.87; O 1.85 -1.64 -1.86; O -2.73 -1.10 -1.16; O 1.23 2.78 0.96; O 3.22 0.09 0.46; O -0.62 0.70 3.14; Zn 0.52 3.23 -0.78; Zn 0.35 -2.94 -1.72; O -1.52 1.26 -2.89", "formation_energy_eV": {"r²SCAN": 4.78, "HSE06": 5.0, "DD-PBE0": 5.04, "HISS": 5.18, "HSE06, relaxed": 4.98}}, {"charge": "−1", "starting_structures": "23", "it_is": "a nitride ion", "its_anions": [{"atom": "N", "its_metals_(and_how_many_O_each_has)": "Ga at 1.85 Å (3 O), Zn at 1.87 Å (2 O), Zn at 1.92 Å (2 O), Zn at 1.94 Å (3 O)", "Bader_charge_e": -1.56}], "from_the_chosen_site_Å": 0.21, "film's_change": {"furthest_move": "O by 1.08 Å", "move_over_0.5_Å": "3 O", "bonds_broken": "1 In–O and 2 Zn–O", "bonds_made": "1 In–O and 1 Zn–O"}, "atoms_within_3.5_Å_xyz": "N 0.00 0.00 0.00; Ga -0.34 -1.54 0.97; Zn -1.32 0.11 -1.32; Zn 0.18 1.22 1.47; Zn 1.77 -0.09 -0.80; O 1.01 -1.82 2.19; O -2.09 -1.46 1.65; O 1.74 1.69 -1.91; O 1.14 2.75 0.95; O -0.20 -3.14 -0.01; O -2.62 -1.34 -1.28; O -0.49 0.47 3.17; O 1.94 -1.79 -1.92; O 3.30 -0.02 0.43; Zn 0.66 3.17 -0.89; O -1.32 3.00 -0.87; O -1.42 1.03 -2.96", "its_own_atoms'_wavenumbers_cm⁻¹": [694, 653, 544], "highest_filled_Kohn–Sham_level,_where_it's_over_the_valence_edge_and_lies_at_the_defect,_from_the_conduction_edge_eV": {"HSE06": -2.22, "DD-PBE0": -3.19, "HISS": -3.02, "HSE06, relaxed": -2.24}, "formation_energy_eV": {"r²SCAN": 3.92, "HSE06": 3.72, "DD-PBE0": 3.33, "HISS": 3.54, "HSE06, relaxed": 3.7}, "of_which_the_images'_correction_in_r²SCAN_eV": 0.12, "to_add_for_a_free_energy_eV": {"against": "1 bar of N₂ and 0.2 bar of O₂", "100 °C": -0.05}}], "between_the_charges'_forms_in_r²SCAN_Å": {"+1 and 0": 1.8, "+1 and −1": 2.0, "0 and −1": 0.2}, "levels_from_the_conduction_edge_eV": {"(+1/−1)": {"r²SCAN": -1.18, "HSE06": -1.41, "DD-PBE0": -1.86, "HISS": -1.88, "HSE06, relaxed": -1.43}, "(+1/0)": {"r²SCAN": -1.5, "HSE06": -1.54, "DD-PBE0": -2.0, "HISS": -2.11, "HSE06, relaxed": -1.57}, "(0/−1)": {"r²SCAN": -0.86, "HSE06": -1.28, "DD-PBE0": -1.71, "HISS": -1.64, "HSE06, relaxed": -1.29}}, "those_levels_over_the_valence_edge_eV": {"(+1/−1)": {"r²SCAN": 0.22, "HSE06": 1.16, "DD-PBE0": 1.71, "HISS": 1.59, "HSE06, relaxed": 1.21}, "(+1/0)": {"r²SCAN": -0.1, "HSE06": 1.03, "DD-PBE0": 1.57, "HISS": 1.36, "HSE06, relaxed": 1.07}, "(0/−1)": {"r²SCAN": 0.54, "HSE06": 1.29, "DD-PBE0": 1.86, "HISS": 1.83, "HSE06, relaxed": 1.35}}, "correlation_energy_U,_the_second_electron's_level_less_the_first's_eV": {"r²SCAN": 0.64, "HSE06": 0.26, "DD-PBE0": 0.3, "HISS": 0.47, "HSE06, relaxed": 0.28}, "stablest_of_these_charges_at_the_conduction_edge,_before_any_hop": {"r²SCAN": "−1", "HSE06": "−1", "DD-PBE0": "−1", "HISS": "−1", "HSE06, relaxed": "−1"}, "those_methods_agree_on_it": true, "formation_energy_of_this_site's_bare_vacancy,_before_any_settling_elsewhere,_by_charge_eV": {"+2": {"r²SCAN": 4.28, "HSE06": 4.55, "DD-PBE0": 5.45, "HISS": 5.63, "HSE06, relaxed": 4.59}, "0": {"r²SCAN": 3.86, "HSE06": 3.74, "DD-PBE0": 3.83, "HISS": 4.24, "HSE06, relaxed": 3.73}}, "energy_of_filling_it_from_½N₂,_with_electrons_at_the_conduction_edge_eV": {"from charge 0 to −1": {"r²SCAN": 0.06, "HSE06": -0.03, "DD-PBE0": -0.5, "HISS": -0.7, "HSE06, relaxed": -0.03}, "from charge +2 to −1": {"r²SCAN": -0.36, "HSE06": -0.84, "DD-PBE0": -2.12, "HISS": -2.09, "HSE06, relaxed": -0.89}}, "notes": ["In r²SCAN the level (+1/0) is under the valence edge, so that charge's holes would rather be in the band."], "note_on_the_runs": "A run of rough relaxations has up to four, with the time of all and the steps of the longest.", "run_times": ["rough r²SCAN relaxations of a search, in our DFT code, 26 runs (162 atoms): 92 to 1,038 s each on 4 vCPUs (AMD EPYC, Intel Xeon).", "relaxations with a learned potential, and not DFT, 2 runs (162 atoms): 5 to 6 s each on one shared H100.", "r²SCAN relaxation and single point, in our DFT code, 3 runs (162 atoms): 144 to 517 s each on 8 vCPUs (AMD EPYC, Intel Xeon).", "single points in HSE06, DD-PBE0, HISS, with the search for lower states, in our DFT code, 3 runs (162 atoms): 42 to 108 s each on one H100.", "HSE06 relaxation and single point, in our DFT code, 3 runs (162 atoms): 25 to 79 s each on one H100.", "r²SCAN force constants by finite differences, in our DFT code, 3 runs (162 atoms): 238 to 740 s each on 8 vCPUs (AMD EPYC, Intel Xeon).", "the molecule N₂ in each method, with its modes, in our DFT code (2 atoms): 185 s on 8 vCPUs (Intel Xeon).", "the molecule O₂ in each method, in our DFT code (2 atoms): 54 s on one H200.", "rough r²SCAN relaxations of a search, in our DFT code (162 atoms): 50 s on 8 vCPUs (AMD EPYC).", "r²SCAN relaxation and single point, in our DFT code (162 atoms): 19 s on one H200.", "single points in HSE06, DD-PBE0, HISS, with the search for lower states, in our DFT code (162 atoms): 43 s on one H200.", "HSE06 relaxation and single point, in our DFT code (162 atoms): 20 s on one H200.", "single points in r²SCAN, HSE06, DD-PBE0, HISS, with the search for lower states, in our DFT code (162 atoms): 115 s on one H200.", "single points in HSE06, with the search for lower states, in our DFT code (162 atoms): 37 s on one H200."]}